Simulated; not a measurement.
{"series": "Permittivity and gap: rock-salt MgO with 2 Ga for Mg in 16 formula units, made neutral, in the lowest arrangement found, stress-free", "what_changes": "what makes it neutral", "about": "These values are gathered from the members' own records, and the series may have further members that aren't given here. A pair of members is compared in the methods that have both. The methods disagree on it if two put it in opposite orders, each by more than any stated margin, and it's otherwise too close to tell if one is within that margin. Signs are counted likewise. A percentage is null where the mean size is within the margin. Agreement between methods doesn't show that they're right.", "quantities": [{"quantity": "1000 over the mean static permittivity", "methods_and_checks": ["DFT in VASP at 0 K, in small ordered cells, from structures that the learned potential PET-MAD proposed. Each functional has its own relaxations. Of the checks against measurements that bear on such cells, r²SCAN+rVV10 passed 2 and missed 1, as the members' records say. It missed the check of changes with doping and alloying. A doped cell is one arrangement in one shape of cell, either of which can decide the sign of a change. Measured films of about Mg₁₃Be₃O₁₆ have a permittivity of 18 (Lee and others), nearly twice MgO's, which this method misses: r²SCAN+rVV10 gives about 9.6, against MgO's 9.5."], "members": [{"member": "1 Mg vacancy", "r²SCAN+rVV10": 89.2, "PBEsol": 81.3, "LDA": 88.9}, {"member": "2 Li for Mg", "r²SCAN+rVV10": 86.5, "PBEsol": 78.9, "LDA": 85.0}], "agreement": {"margin": 0.7, "all methods": {"on_each_member's_sign": {"agree": 2, "disagree": 0}, "on_each_pair's_order": {"agree": 1, "disagree": 0}}, "PBEsol against r²SCAN+rVV10": {"on_each_member's_sign": {"agree": 2, "disagree": 0}, "on_each_pair's_order": {"agree": 1, "disagree": 0}, "mean_difference": -7.75, "mean_absolute_difference_as_percent_of_the_mean_size": 8.8, "mean_absolute_difference_in_changes_between_members_as_percent_of_their_mean_size": 11.1}, "LDA against r²SCAN+rVV10": {"on_each_member's_sign": {"agree": 2, "disagree": 0}, "on_each_pair's_order": {"agree": 1, "disagree": 0}, "mean_difference": -0.9, "mean_absolute_difference_as_percent_of_the_mean_size": 1.0, "mean_absolute_difference_in_changes_between_members_as_percent_of_their_mean_size": 44.4}}}, {"quantity": "the permittivity between fields of ±1 MV/cm along the most polarisable axis", "methods_and_checks": ["DFT in VASP at 0 K, in small ordered cells, from structures that the learned potential PET-MAD proposed. Each functional has its own relaxations. For such cells it has no check against measurements. A doped cell is one arrangement in one shape of cell, either of which can decide the sign of a change."], "members": [{"member": "1 Mg vacancy", "r²SCAN+rVV10": 13.7, "PBEsol": 15.7, "LDA": 13.9}, {"member": "2 Li for Mg", "r²SCAN+rVV10": 12.8, "PBEsol": 14.3, "LDA": 12.9}], "agreement": {"margin": 0.4, "all methods": {"on_each_member's_sign": {"agree": 2, "disagree": 0}, "on_each_pair's_order": {"agree": 1, "disagree": 0}}, "PBEsol against r²SCAN+rVV10": {"on_each_member's_sign": {"agree": 2, "disagree": 0}, "on_each_pair's_order": {"agree": 1, "disagree": 0}, "mean_difference": 1.75, "mean_absolute_difference_as_percent_of_the_mean_size": 13.2, "mean_absolute_difference_in_changes_between_members_as_percent_of_their_mean_size": 55.6}, "LDA against r²SCAN+rVV10": {"on_each_member's_sign": {"agree": 2, "disagree": 0}, "on_each_pair's_order": {"agree": 1, "disagree": 0}, "mean_difference": 0.15, "mean_absolute_difference_as_percent_of_the_mean_size": 1.1, "mean_absolute_difference_in_changes_between_members_as_percent_of_their_mean_size": 11.1}}}, {"quantity": "the gap, in eV", "methods_and_checks": ["DFT in VASP at 0 K, in small ordered cells, from structures that the learned potential PET-MAD proposed. Each functional has its own relaxations, but for the hybrids and any G₀W₀, which are on the r²SCAN+rVV10 structures. Of the checks against measurements that bear on such cells, HSE06 passed 1 and missed none, as the members' records say. A doped cell is one arrangement in one shape of cell, either of which can decide the sign of a change."], "members": [{"member": "1 Mg vacancy", "r²SCAN+rVV10": 4.9, "PBEsol": 3.98, "LDA": 4.3, "HSE06": 5.97, "dielectric-dependent hybrid": 7.25}, {"member": "2 Li for Mg", "r²SCAN+rVV10": 4.86, "PBEsol": 3.94, "LDA": 4.27, "HSE06": 5.9, "dielectric-dependent hybrid": 7.16}], "agreement": {"margin": 0.02, "all methods": {"on_each_member's_sign": {"agree": 2, "disagree": 0}, "on_each_pair's_order": {"agree": 1, "disagree": 0}}, "PBEsol against r²SCAN+rVV10": {"on_each_member's_sign": {"agree": 2, "disagree": 0}, "on_each_pair's_order": {"agree": 1, "disagree": 0}, "mean_difference": -0.92, "mean_absolute_difference_as_percent_of_the_mean_size": 18.9, "mean_absolute_difference_in_changes_between_members_as_percent_of_their_mean_size": 0.0}, "LDA against r²SCAN+rVV10": {"on_each_member's_sign": {"agree": 2, "disagree": 0}, "on_each_pair's_order": {"agree": 1, "disagree": 0}, "mean_difference": -0.595, "mean_absolute_difference_as_percent_of_the_mean_size": 12.2, "mean_absolute_difference_in_changes_between_members_as_percent_of_their_mean_size": 25.0}, "HSE06 against r²SCAN+rVV10": {"on_each_member's_sign": {"agree": 2, "disagree": 0}, "on_each_pair's_order": {"agree": 1, "disagree": 0}, "mean_difference": 1.05, "mean_absolute_difference_as_percent_of_the_mean_size": 21.6, "mean_absolute_difference_in_changes_between_members_as_percent_of_their_mean_size": 75.0}, "dielectric-dependent hybrid against r²SCAN+rVV10": {"on_each_member's_sign": {"agree": 2, "disagree": 0}, "on_each_pair's_order": {"agree": 1, "disagree": 0}, "mean_difference": 2.32, "mean_absolute_difference_as_percent_of_the_mean_size": 47.6, "mean_absolute_difference_in_changes_between_members_as_percent_of_their_mean_size": 125.0}}}]}